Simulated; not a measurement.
{"formula": "Ag2MnS3", "space_group": "Cc", "property": "plasma frequency and Fermi velocity", "method": {"name": "r²SCAN", "program": "Our DFT code and BoltzTraP2 26.3.1", "known_error": "In our tests on 28 metals, its plasma frequencies missed the measured ones by 13% in the median and were mostly too high, most of all in the magnets Fe and FeSn, at 1.7 and 2.6 times the measured."}, "notes": ["BoltzTraP2 interpolated the bands from 1686 irreducible k-points. The sums over the Fermi surface are at 300 K, without spin–orbit coupling. The plasma frequency is Drude's, unscreened. All electrons are taken to have one mean free path λ, which isn't calculated. Correlations that make electrons heavier are left out.", "These are the figures of the magnetic order that is given, and can change much with that order.", "The remaining notes are on the crystal's structure and ground state.", "Without a U, r²SCAN can turn an insulating sulfide or selenide with moments into a metal, as r²SCAN did GaV₄S₈ in our tests, though most such metals had no gap in HSE06 either.", "r²SCAN can give a metal moments that are too large, or that the real one lacks, and can choose the wrong order."], "values": {"plasma_frequency_eV": 2.07, "rms_fermi_velocity_1e5_m_per_s": 3.0, "resistivity_times_mean_free_path_1e-16_ohm_m2": 37.5, "lowest_plasma_frequency_eV": 1.86, "highest_plasma_frequency_eV": 2.26, "resistivity_times_mean_free_path_along_best_axis_1e-16_ohm_m2": 32.5, "resistivity_times_mean_free_path_along_worst_axis_1e-16_ohm_m2": 44.7, "spin_polarisation_of_current_percent": 100}, "structure": {"cell": {"a": 6.693, "b": 11.978, "c": 6.797, "beta": 107.64}, "sites": [["Ag", "4a", 0, 0.0889, 0], ["Ag", "4a", 0.0183, 0.2523, 0.507], ["Mn", "4a", 0.4988, 0.0804, 0.4933], ["S", "4a", 0.1098, 0.4293, 0.3471], ["S", "4a", 0.1248, 0.2681, 0.8904], ["S", "4a", 0.153, 0.0816, 0.3835]], "relaxed_in": "r²SCAN", "starting_structure": "a calculated one from the Open Quantum Materials Database"}, "ground_state": {"method": "r²SCAN", "program": "our DFT code", "energy_above_hull_meV_per_atom": 99, "magnetic_order": "ferromagnetic"}, "repeats": [{"of": "a sum over the Fermi surface", "report": ["Fermi surface at 300 K, on the structure that our DFT code relaxed, by BoltzTraP2 on VASP's bands in r²SCAN without spin–orbit coupling.", "The plasma frequency is 2.26 eV normal to the ab plane, 2.06 along a and 1.86 along b, with a root mean square of 2.07. The root-mean-square velocity is 3.00 × 10⁵ m/s.", "With one mean free path for all electrons, the resistivity times that path is 32.5 × 10⁻¹⁶ Ω m² at 4° from c, 37.0 at 4° from the normal to the bc plane and 44.7 along b, with a harmonic mean of 37.4.", "The mean plasma frequency is 2.07 eV for the majority spin and 0.00 eV for the minority spin, which add in squares. In this sum the two have 0.39 and 0.00 states per eV and atom. With one relaxation time, the current's spin polarisation is 100%, in favour of the majority spin.", "Each run chooses its own uniform k-mesh, which here has 6,171 points, so part of any difference from another run may be the mesh's."], "run_times": {"this_calculation": ["BoltzTraP2, band interpolation and Boltzmann transport, 4 runs (12 atoms, 10 bands): from 4 s (94 irreducible k-points) to 12 s (1,686 irreducible k-points) on 4 vCPUs, summing to 26 s."]}}], "notes_on_the_results": {"notes": ["The plasma frequency is 2.26 eV normal to the ab plane, 2.06 along a and 1.86 along b, with a root mean square of 2.07.", "The resistivity times λ is 32.5 × 10⁻¹⁶ Ω m² at 4° from c, 37.1 at 4° from the normal to the bc plane and 44.7 along b, with a harmonic mean of 37.5.", "The mean plasma frequency is 2.07 eV for the majority spin and 0.00 eV for the minority spin, which add in squares. In these sums the two spins have 0.39 and 0.00 states per eV and atom. With one relaxation time, the current's spin polarisation is 100%, in favour of the majority spin."]}, "run_times": {"this_property": ["Our DFT code, r²SCAN single point with band energies, 11 runs (12 atoms, 360 k-points, spin-polarised): from 51 s (bands at 94 k-points) to 1.8 min (bands at 320 k-points) on 16 vCPUs (AMD EPYC), summing to 18 min.", "BoltzTraP2, band interpolation and Boltzmann transport, 4 runs (12 atoms, 10 bands): from 4 s (94 irreducible k-points) to 14 s (1,686 irreducible k-points) on 4 vCPUs (AMD EPYC), summing to 27 s.", "Together these used 4.7 vCPU-hours."]}}